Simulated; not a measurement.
{"formula": "Pd3Tl", "space_group": "I4/mmm", "property": "Seebeck coefficient against doping and temperature", "of": {"carriers": "electrons"}, "method": {"name": "Boltzmann equation at a constant relaxation time, on HSE06's bands with spin–orbit coupling, as our own script fitted them to its levels and r²SCAN's", "program": "The DFT code and BoltzTraP2 26.3.1", "known_error": "In our tests on five undoped semimetals at 300 K, it had the wrong sign in two, and missed the measured coefficients by 8 to 79 μV/K, while it gave another, Fe₂VAl, a false gap of about 1 eV. In later tests with the DFT code on ScAs and WSi₂, whose bands overlap by over 1 eV, it had the right signs, and missed their small coefficients by up to 7 μV/K. Our only test on a doped crystal whose bands overlap by over 0.1 eV in r²SCAN was Cu₃SbSe₄, which is really a semiconductor, and there it missed measured coefficients by up to 370 μV/K."}, "notes": ["BoltzTraP2 interpolated the bands from 795 k-points that symmetry leaves distinct, and misses further points near the edges by about 13 meV.", "Each mass is that of one parabolic band with as many electrons and the same conductivity or Seebeck coefficient. Those are of the electrons alone, and count the undoped crystal's own among them.", "The values without an axis are for grains of all orientations side by side.", "While one sign of carrier conducts, the coefficient depends on how the relaxation time changes with energy, and not on its length. The second set of values has scattering in proportion to the density of states, which in doped crystals missed measurements by more, nearly always falling short, and sometimes had the wrong sign. Among undoped semimetals it had the measured sign in CoSi, NbP, NbAs, TaAs and ScAs, but on r²SCAN's bands not in Fe₂VAl.", "Doping only moves the Fermi level in the static crystal's bands, which is crude at 10²¹ per cm³. Phonon drag and polarons are left out, and whether the crystal can be so doped or so heated isn't calculated."], "caution": "Some of these results are doubtful; see the notes after them.", "structure": {"cell": {"a": 4.137, "c": 15.452}, "sites": [["Pd", "4c", 0, 0.5, 0], ["Pd", "4d", 0, 0.5, 0.25], ["Pd", "4e", 0, 0, 0.1257], ["Tl", "4e", 0, 0, 0.3746]], "relaxed_in": "r²SCAN", "starting_structure": "a calculated one from the Materials Project"}, "values": {"seebeck_coefficient_microvolt_per_K": null}, "ground_state": {"method": "r²SCAN", "program": "dft", "energy_above_hull_meV_per_atom": 0, "magnetic_order": "none"}, "notes_on_the_results": {"notes": ["The fit to HSE06's levels misses by more than our check allows. The interpolation misses further points near the edges by about 13 meV, which is more than our check allows. So the figures are only a guide, and aren't counted as this crystal's values.", "The bands are r²SCAN's, corrected by a fit to HSE06's own levels at 62 k-points. Near the edges the fit misses a point that is left out of it by about 63 meV, on average.", "The bands have an overlap of 0.84 eV, against an overlap of 0.58 eV in r²SCAN with spin–orbit coupling. A narrow gap or an overlap can change much with the method, and these results with it. HSE06 was made self-consistent on a thin k-mesh, which can widen a narrow gap by about 0.05 eV.", "Within 0.3 eV of their bottom, the conduction bands have minima at the zone-boundary point k = (0.5, 0.5, 0) (2 valleys) and at a point near k = (0.5, 0.38, 0.5) (8 valleys, 0.21 eV higher). Here k is in the reciprocal axes of the conventional cell. Valleys with a barrier of under 15 meV between them count as one.", "If the real crystal has a gap, even HSE06 may leave it too narrow or closed, since the structure was relaxed without one, which can move the bonds that set it.", "The undoped crystal's own electrons and holes change the coefficient by 10 μV/K or more up to 10²¹ per cm³ at 300 K, up to 10²¹ at 600 K and up to 10²¹ at 900 K, and the second set's often at heavier doping and lower temperature too. Those values, of which some even have their sign reversed, hang on the overlap, and on giving electrons and holes the same relaxation time.", "The undoped values hang on the overlap, and the coefficient above all on the assumption that electrons and holes have the same relaxation time.", "No doping that was calculated gives the coefficient the carriers' own sign, so they have no power factor."]}, "run_times": {"this_property": ["r²SCAN+SOC single point with band energies, 15 runs (8 atoms, 400 k-points): from 8 s (bands at 8 k-points) to 29 s (bands at 48 k-points) on 16 vCPUs, summing to 4.3 min.", "Gaussian-process model of a hybrid's correction to the bands, 5 runs: 2 to 4 s each on 4 vCPUs, summing to 12 s.", "HSE06+SOC single point with band energies, 4 runs (8 atoms, 32 k-points, light settings): from 43 s (bands at 12 k-points) to 78 s (bands at 18 k-points) on 16 vCPUs, summing to 3.6 min.", "BoltzTraP2, band interpolation and Boltzmann transport (8 atoms, 15 bands, 795 irreducible k-points): 33 s on 4 vCPUs (Intel Xeon).", "BoltzTraP2, band interpolation and search for valleys (8 atoms, 15 bands, 795 irreducible k-points): 25 s on 4 vCPUs (Intel Xeon).", "Together these used 2.2 vCPU-hours."]}}